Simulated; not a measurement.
{"formula": "SrCu6Si4", "space_group": "P-6m2", "property": "Bader charges", "method": {"name": "r²SCAN, with Bader's analysis of the density", "program": "our DFT code", "known_error": "In our tests on over 100 crystals, our DFT code's and VASP's mean charges of an element differed by 0.01 e in the median, and by about 0.3 e at most, in perchlorates, where our DFT code's match a calculation with all the electrons."}, "notes": ["Sites are numbered by element in the order of the structure's list, and are given only where an element's atoms differ by 0.05 e or more.", "A Bader charge is not an oxidation state: in a salt it's usually smaller, and in an alloy it also counts how the atoms share the space.", "Our own script averages the atoms' charges, and gives any maximum of the density on a bond between two like atoms of a non-metal or metalloid to those atoms.", "Electrons between the atoms, as in an electride, count as an atom's unless the density has a maximum there."], "values": {"mean_charges_e": {"Sr": 1.31, "Cu": -0.11, "Si": -0.16}, "charges_of_unlike_sites_e": {"Si1": -0.1, "Si2": -0.18}, "mean_basin_volumes_Å3": {"Sr": 16.7, "Cu": 13.1, "Si": 15.6}}, "structure": {"cell": {"a": 6.793, "c": 3.946}, "sites": [["Sr", "1a", 0, 0, 0], ["Cu", "3j", 0.5373, 0.4627, 0], ["Cu", "3k", 0.2092, 0.7908, 0.5], ["Si", "1c", "1/3", "2/3", 0], ["Si", "3k", 0.7962, 0.2038, 0.5]], "relaxed_in": "r²SCAN", "starting_structure": "a calculated one from the Alexandria database"}, "ground_state": {"method": "r²SCAN", "program": "our DFT code", "energy_above_hull_meV_per_atom": 129, "magnetic_order": "none"}, "run_times": {"this_property": ["Our DFT code, r²SCAN single point with Bader charges (11 atoms, 832 k-points): 59 s on 4 vCPUs (Intel Xeon)."]}}